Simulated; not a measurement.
{"formula": "Tl2SrO4", "space_group": "Pnma", "property": "spin–orbit splittings at the band edges", "method": {"name": "r²SCAN with spin–orbit coupling", "program": "our DFT code", "known_error": "In our tests on 11 semiconductors with no atom heavier than tellurium, r²SCAN's split-off energies were typically 5% under the measured ones (in Carrier and Wei, arXiv:cond-mat/0403409), while its gaps are usually too narrow, and its spin splittings have had only one test against measurement (Sakano et al., arXiv:1205.3005)."}, "notes": ["The bands, and so the gap, were made self-consistent with spin–orbit coupling, with no atom moved.", "The crystal has an inversion, which with time reversal keeps every level twofold, so no band's spins are split."], "caution": "The crystal's structure or ground state is in some doubt; see the notes after the results.", "structure": {"cell": {"a": 10.076, "b": 3.43, "c": 11.767}, "sites": [["Tl", "4c", 0.0769, 0.25, 0.3907], ["Tl", "4c", 0.0789, 0.25, 0.8917], ["Sr", "4c", 0.246, 0.25, 0.1514], ["O", "4c", 0.0864, 0.25, 0.5745], ["O", "4c", 0.2883, 0.25, 0.8211], ["O", "4c", 0.3748, 0.25, 0.5233], ["O", "4c", 0.4817, 0.25, 0.2795]], "relaxed_in": "r²SCAN", "starting_structure": "a measured one from the Crystallography Open Database"}, "values": {"r²SCAN_gap_without_the_coupling_eV": 0.47, "r²SCAN_gap_with_the_coupling_eV": 0.46, "valence_top_at": "Γ", "conduction_bottom_at": "Γ", "valence_spin_splitting_meV": 0, "valence_spin_splitting_coefficient_α_eV_Å": 0, "conduction_spin_splitting_meV": 0, "conduction_spin_splitting_coefficient_α_eV_Å": 0}, "ground_state": {"method": "r²SCAN", "program": "our DFT code", "energy_above_hull_meV_per_atom": 0, "magnetic_order": "none"}, "notes_on_the_results": {"notes": ["Without the coupling, neither edge is a threefold level that lies clear of the other bands, so no split-off energy is given.", "The remaining notes are on the crystal's structure and ground state.", "Only estimates put some other structures of this formula higher, so one may still be lower. They rest partly on a stored DFT result in ABINIT's r²SCAN, shifted by a fit to the scale of our DFT code's r²SCAN, and partly on a structure that a learned potential relaxed, and DFT didn't.", "In r²SCAN, a gap as narrow as this crystal's is often half the real one, or less."]}, "run_times": {"this_property": ["Our DFT code, r²SCAN+SOC single point with band energies (28 atoms, 40 k-points, with a search for the band edges over many further k-points): 38 s on 16 vCPUs (AMD EPYC)."]}}